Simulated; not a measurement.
{"formula": "Ca4AuGe3", "space_group": "Pmm2", "property": "electric field gradients and quadrupole couplings", "method": {"name": "r²SCAN", "program": "dft", "known_error": "These runs use's own PAW data, which differ from the ground state's."}, "notes": ["The gradients are for atoms at rest. Vzz is the tensor's principal value of largest size. A coupling is the size of eQVzz/h, for the isotope's tabulated quadrupole moment Q (Stone, IAEA, INDC(NDS)-0833, 2021). A site's number counts its element's sites in the structure's order.", "Spin–orbit coupling is left out, which can move the gradients at and beside Au. In our tests it moved some heavy elements' by next to nothing, and Bi's in Bi₂Se₃ by over half."], "caution": "Some of these results are doubtful; see the notes after them.", "structure": {"cell": {"a": 4.038, "b": 4.477, "c": 11.094}, "sites": [["Ca", "1a", 0, 0, 0], ["Ca", "1b", 0, 0.5, 0.4997], ["Ca", "1c", 0.5, 0, 0.7203], ["Ca", "1d", 0.5, 0.5, 0.2204], ["Au", "1a", 0, 0, 0.2812], ["Ge", "1b", 0, 0.5, 0.7867], ["Ge", "1c", 0.5, 0, 0.4408], ["Ge", "1d", 0.5, 0.5, 0.9297]], "relaxed_in": "r²SCAN", "starting_structure": "a calculated one from the Alexandria database"}, "values": {"sites": {"Ca1": {"Vzz_1e21_V_per_m2": 1.55, "asymmetry": 0.86, "isotope": "43Ca", "quadrupole_coupling_size_MHz": 1.53, "highest_NQR_line_MHz": 0.301}, "Ca2": {"Vzz_1e21_V_per_m2": 1.97, "asymmetry": 0.5, "isotope": "43Ca", "quadrupole_coupling_size_MHz": 1.94, "highest_NQR_line_MHz": 0.405}, "Ca3": {"Vzz_1e21_V_per_m2": 1.04, "asymmetry": 0.2, "isotope": "43Ca", "quadrupole_coupling_size_MHz": 1.03, "highest_NQR_line_MHz": 0.219}, "Ca4": {"Vzz_1e21_V_per_m2": -1.39, "asymmetry": 0.37, "isotope": "43Ca", "quadrupole_coupling_size_MHz": 1.37, "highest_NQR_line_MHz": 0.289}, "Au": {"Vzz_1e21_V_per_m2": 31.2, "asymmetry": 0.81, "Vzz_axis": "along b", "isotope": "197Au", "quadrupole_coupling_size_MHz": 413, "highest_NQR_line_MHz": 228}, "Ge1": {"Vzz_1e21_V_per_m2": -9.15, "asymmetry": 0.7, "isotope": "73Ge", "quadrupole_coupling_size_MHz": 43.4, "highest_NQR_line_MHz": 6.93}, "Ge2": {"Vzz_1e21_V_per_m2": 11.6, "asymmetry": 0.9, "isotope": "73Ge", "quadrupole_coupling_size_MHz": 54.7, "highest_NQR_line_MHz": 8.49}, "Ge3": {"Vzz_1e21_V_per_m2": -9.68, "asymmetry": 0.7, "isotope": "73Ge", "quadrupole_coupling_size_MHz": 45.9, "highest_NQR_line_MHz": 7.34}}}, "ground_state": {"method": "r²SCAN", "program": "dft", "energy_above_hull_meV_per_atom": 50, "magnetic_order": "none"}, "notes_on_the_results": {"notes": ["By Löwdin's projections in the DFT code, Au's d orbitals hold 9.63 electrons, and dxy + dx²−y² − (dxz + dyz)/2 − dz² is −0.04, with z along the axis of Vzz. These counts move charge from anions to cations, so they compare only between sites with like neighbours, and to about 0.03 electron. A positive imbalance makes Vzz more positive, but uneven p orbitals, which aren't counted, often outweigh it.", "The gradient at Au is less sure than the known error says. Those of linear gold(I) were 11 to 38% too small, and those of square-planar gold(III) up to 1.9 mm/s off, most of all where the measured one is near zero.", "At Ca1, Ca2, Ca3, Ca4, Ge1, Ge2 and Ge3, a coarser mesh of k-points may change the gradient by up to a quarter, or by 0.04 × 10²¹ V/m² where it is small.", "Where the asymmetry is near 1, Vzz's sign and axis say little."]}, "run_times": {"this_property": ["r²SCAN single point with electric field gradients (8 atoms, 1,950 k-points): 2.1 min on 4 vCPUs (Intel Xeon).", "r²SCAN single point with electric field gradients on a coarser k-mesh as a check (8 atoms, 880 k-points): 70 s on 4 vCPUs (Intel Xeon).", "r²SCAN single point (8 atoms, 432 k-points, spin-polarised): 51 s on 16 vCPUs (AMD EPYC).", "Together these used 27 vCPU-minutes."]}}